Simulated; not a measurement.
{"material": "amorphous SiO₂/largely crystalline HfO₂ with an oxide layer of Sc", "family": "dipole layers between amorphous silica and largely crystalline hafnia", "design": {"dopant": "Sc", "codopant": null, "share": 50}, "added_cations_1e14_per_cm2": {"Sc": 7.26}, "method": "Learned potentials made this structure. NEP89 quenched the two films, and PET-MAD relaxed them, and then, with every mass set to 25 u, melted the middle of the stack at 5000 K, held it at 3200 K for 4.5 ps, cooled it to 1400 K in 9 ps and then to 100 K, and relaxed it. r²SCAN at 500 eV (PAW, Γ point, dipole correction) then relaxed it for up to 12 steps, towards 0.12 eV/Å. Atoms tagged 0 stayed where the potentials put them, and those tagged 2 moved as one body. The undoped stacks' and crystalline oxides' values were calculated beforehand in the DFT code, with the same PAW files. A threshold shift is the vacuum step of a blank, which is the same stack with a layer of HfO₂, less this stack's.", "check_against_measurements": "This method missed its check: for six elements, differences between mean shifts were 0.32 V off, where 0.25 was allowed and predicting no change gives 0.44. That supports a large change's direction, and not its size. The other quantities are unchecked. Measured with Sc alone, in other stacks: −0.05 V for a whole film of its oxide, with fixed charge taken out (Adachi et al., ECS Transactions 11(4), 157, 2007).", "limits": "There is no silicon channel, gate metal or fixed charge, and the layer was put at the interface by hand. The potentials have no explicit long-range electrostatics. PET-MAD's energies favour large dipoles more than r²SCAN's do, so it probably exaggerates differences between layers. The slab's free faces can set its gap. The melt's height is fixed by an assumed volume for each oxide, which the added thickness mostly repeats.", "note": "This is one small glass. Its step scatters from glass to glass by 0.6 to 1.2 V, depending on the layer, so only the mean of many is a prediction. A state's shares are as the DFT code divides it among the atoms, and another division would give other shares.", "zero_of_the_shifts": "The blank only adds HfO₂ to HfO₂, which should shift nothing, yet its vacuum step lies 0.26 ± 0.05 V from that of the stack with no layer, for an unknown cause. So the zero of these shifts is unsure by about that much, and those from the blank were mostly more negative than the measured ones. This layer's mean shift is negative from the blank and positive from the stack with no layer, so the calculation doesn't show which way it moves a threshold.", "threshold_shift_of_all_cells_V": {"mean": -0.062, "standard_error": 0.065, "cells": 127, "mean_from_the_stack_with_no_layer": 0.209}, "r2SCAN": {"vacuum_step_hafnia_less_silica_eV": -1.354, "slab_gap_eV": 4.437, "highest_filled_state_shares": {"Si": 0.01, "O": 0.95, "Hf": 0.02, "Sc": 0.01}, "lowest_empty_state_shares": {"Si": 0.02, "O": 0.26, "Hf": 0.17, "Sc": 0.55}, "threshold_shift_V": 0.087, "largest_force_left_eV_per_angstrom": 0.099, "dopants": {"Sc": {"effective_coordination_number": 4.74, "oxygen_bond_angstrom": 2.086, "share_of_its_oxygens_on_Si": 0.5, "share_of_its_oxygens_on_Hf": 0.71}}, "Si_O_Si_bridges": 38, "oxygens_on_one_Si": 20, "O_O_bonds": 0}, "structure_from_the_learned_potentials": {"cell_angstrom": [10.5, 10.5, 29.0], "elements": "Si O Si O O O O O O Si O O Si O O O Si O O O Si O O O Si O O O O O Si O Si Si Si Si Si Si O O O O O Si Si O O O Si O O Si O Si Si O O Si O Si O O O O Si O O O O O Si O O O O Hf O O O O Hf O O Hf O Hf Hf O O O O O Hf O Hf O Hf O Hf Hf Hf O Hf O Hf O Hf O Hf O O Hf O O Hf O Hf O O O O O O Hf Hf Hf Hf O O O O Hf O O O O O O O O O Hf O O O Sc Sc Sc O O Sc O Sc O O Sc Sc O Sc O O O O O", "tags": "11010110011110111000000011111010111100011100100100101001100110111001000112222112122212121111211211121212221122211211221112111221122222221111221211111111111111111111", "positions_angstrom": [[6.807, 6.112, 12.067], [2.236, 7.081, 17.918], [9.562, 9.841, 6.685], [1.54, 0.118, 14.455], [8.583, 8.67, 6.077], [2.865, 5.057, 13.05], [7.947, 2.369, 10.62], [3.155, 3.699, 8.241], [9.185, 4.072, 5.981], [4.451, 4.612, 13.175], [1.694, 0.171, 10.029], [0.266, 8.92, 12.576], [7.709, 8.07, 9.936], [2.905, 9.26, 7.973], [5.498, 0.82, 11.433], [5.603, 3.152, 10.103], [2.603, 9.411, 9.591], [1.441, 1.63, 7.676], [7.373, 2.01, 6.16], [2.531, 6.176, 7.69], [7.741, 3.559, 6.612], [5.068, 5.57, 7.97], [2.299, 7.861, 5.75], [6.284, 1.317, 8.432], [1.207, 9.063, 13.984], [1.136, 2.821, 9.92], [9.345, 8.086, 10.403], [1.28, 1.64, 12.274], [9.389, 0.576, 14.922], [8.574, 0.166, 7.702], [5.431, 9.725, 11.148], [7.752, 3.458, 8.267], [4.794, 2.255, 11.194], [6.929, 2.562, 9.355], [8.051, 3.126, 12.089], [8.428, 0.278, 16.157], [7.122, 0.737, 7.175], [2.515, 6.272, 6.073], [0.587, 4.054, 7.696], [4.638, 3.098, 12.577], [7.47, 4.644, 11.992], [3.391, 5.68, 10.072], [2.121, 0.061, 5.772], [1.067, 1.28, 6.107], [2.272, 5.795, 16.77], [4.037, 5.784, 5.596], [10.129, 0.573, 5.773], [1.699, 8.195, 10.349], [3.575, 5.255, 8.525], [0.416, 9.106, 7.197], [9.662, 5.738, 14.142], [7.108, 8.424, 6.776], [7.431, 7.064, 13.198], [5.492, 5.781, 6.41], [1.964, 9.177, 6.647], [6.876, 9.36, 10.478], [4.095, 9.35, 10.242], [1.657, 3.068, 8.412], [7.347, 8.009, 8.336], [1.801, 1.614, 10.795], [7.028, 6.761, 10.596], [6.373, 9.893, 6.617], [5.148, 5.86, 12.303], [3.364, 1.948, 10.612], [0.269, 7.937, 11.246], [0.985, 2.749, 5.398], [1.237, 5.369, 5.525], [9.619, 3.228, 12.512], [6.233, 7.219, 6.144], [6.572, 4.59, 6.084], [0.334, 4.105, 6.095], [0.736, 6.441, 11.782], [9.382, 7.218, 18.134], [2.376, 8.123, 21.781], [0.613, 3.19, 23.596], [4.125, 7.01, 22.068], [5.87, 5.603, 21.582], [9.452, 4.288, 17.889], [4.111, 1.401, 19.875], [7.629, 0.383, 23.533], [6.035, 0.382, 19.443], [4.121, 3.194, 23.595], [0.619, 0.381, 23.539], [4.118, 1.759, 22.07], [4.298, 2.503, 16.014], [0.625, 7.007, 22.075], [9.228, 5.619, 19.414], [7.616, 3.192, 23.592], [7.54, 4.334, 19.57], [0.634, 6.201, 19.944], [0.578, 1.486, 19.964], [8.841, 1.121, 17.547], [9.367, 4.342, 23.17], [5.23, 8.87, 12.491], [5.826, 5.414, 19.437], [2.363, 0.346, 21.585], [9.449, 0.395, 19.378], [2.645, 1.425, 17.692], [6.071, 2.228, 14.875], [2.366, 4.342, 23.17], [2.272, 0.354, 19.351], [5.868, 2.874, 21.775], [4.49, 9.011, 14.338], [4.117, 5.633, 23.536], [0.614, 1.756, 22.068], [4.131, 8.442, 23.596], [7.493, 8.136, 18.1], [3.378, 9.38, 16.167], [5.87, 4.343, 23.164], [7.624, 8.442, 23.594], [5.875, 8.126, 21.773], [4.173, 8.206, 17.582], [2.515, 4.502, 17.764], [9.368, 5.602, 21.589], [2.564, 5.63, 19.546], [4.116, 4.213, 19.697], [9.378, 9.595, 23.165], [9.378, 8.124, 21.781], [4.134, 6.798, 19.906], [0.306, 3.432, 14.819], [0.491, 9.731, 18.56], [0.629, 8.439, 23.602], [7.725, 3.358, 15.925], [4.147, 2.879, 18.051], [9.413, 4.578, 15.876], [7.62, 1.758, 22.064], [5.877, 9.592, 23.165], [7.55, 6.845, 19.872], [5.8, 9.41, 18.07], [5.872, 0.35, 21.582], [7.616, 5.635, 23.542], [7.624, 7.009, 22.069], [4.121, 0.383, 23.538], [2.366, 2.87, 21.784], [9.373, 0.349, 21.578], [2.361, 5.598, 21.586], [0.764, 5.872, 16.259], [7.881, 9.563, 19.446], [5.84, 6.86, 17.921], [7.924, 6.202, 16.04], [0.619, 5.631, 23.546], [2.376, 9.592, 23.17], [7.709, 1.574, 19.916], [9.367, 2.877, 21.776], [5.693, 4.348, 17.626], [0.067, 1.683, 13.841], [8.675, 7.412, 14.663], [3.086, 0.855, 15.717], [4.65, 0.509, 14.423], [5.571, 7.889, 15.537], [0.402, 8.108, 17.251], [0.292, 8.358, 15.16], [5.796, 5.828, 16.023], [5.347, 4.485, 14.52], [3.665, 6.229, 16.096], [0.424, 4.715, 13.111], [7.601, 3.007, 18.019], [2.638, 8.315, 13.574], [2.894, 6.61, 11.663], [5.901, 1.832, 18.112], [3.363, 9.293, 19.023], [6.924, 0.698, 15.77], [7.214, 2.337, 13.227], [8.47, 9.14, 16.52]]}, "structure_after_r2SCAN": {"cell_angstrom": [10.5, 10.5, 29.0], "elements": "Si O Si O O O O O O Si O O Si O O O Si O O O Si O O O Si O O O O O Si O Si Si Si Si Si Si O O O O O Si Si O O O Si O O Si O Si Si O O Si O Si O O O O Si O O O O O Si O O O O Hf O O O O Hf O O Hf O Hf Hf O O O O O Hf O Hf O Hf O Hf Hf Hf O Hf O Hf O Hf O Hf O O Hf O O Hf O Hf O O O O O O Hf Hf Hf Hf O O O O Hf O O O O O O O O O Hf O O O Sc Sc Sc O O Sc O Sc O O Sc Sc O Sc O O O O O", "tags": "11010110011110111000000011111010111100011100100100101001100110111001000112222112122212121111211211121212221122211211221112111221122222221111221211111111111111111111", "positions_angstrom": [[6.861, 5.905, 11.949], [2.382, 6.69, 17.655], [9.562, 9.841, 6.685], [1.592, -0.138, 14.209], [8.583, 8.67, 6.077], [2.907, 4.892, 12.972], [8.048, 2.189, 10.491], [3.155, 3.699, 8.241], [9.185, 4.072, 5.981], [4.475, 4.389, 13.054], [1.678, 0.094, 10.09], [0.257, 8.698, 12.459], [7.731, 7.948, 9.911], [2.905, 9.26, 7.973], [5.493, 0.651, 11.378], [5.692, 3.092, 10.153], [2.595, 9.352, 9.582], [1.441, 1.63, 7.676], [7.373, 2.01, 6.16], [2.531, 6.176, 7.69], [7.741, 3.559, 6.612], [5.068, 5.57, 7.97], [2.299, 7.861, 5.75], [6.284, 1.317, 8.432], [1.251, 8.808, 13.809], [1.175, 2.799, 9.929], [9.366, 7.91, 10.312], [1.573, 1.753, 12.268], [9.435, 0.225, 14.582], [8.574, 0.166, 7.702], [5.446, 9.563, 11.071], [7.752, 3.458, 8.267], [4.82, 2.087, 11.089], [6.97, 2.52, 9.331], [8.121, 2.939, 11.954], [8.489, -0.069, 15.828], [7.122, 0.737, 7.175], [2.515, 6.272, 6.073], [0.587, 4.054, 7.696], [4.544, 2.858, 12.487], [7.598, 4.474, 11.854], [3.429, 5.644, 10.066], [2.121, 0.061, 5.772], [1.067, 1.28, 6.107], [2.404, 5.44, 16.47], [4.037, 5.784, 5.596], [10.129, 0.573, 5.773], [1.703, 8.096, 10.254], [3.575, 5.255, 8.525], [0.416, 9.106, 7.197], [9.766, 5.465, 13.923], [7.108, 8.424, 6.776], [7.481, 6.849, 13.088], [5.492, 5.781, 6.41], [1.964, 9.177, 6.647], [6.93, 9.24, 10.483], [4.099, 9.261, 10.177], [1.657, 3.068, 8.412], [7.347, 8.009, 8.336], [1.914, 1.583, 10.738], [7.043, 6.61, 10.499], [6.373, 9.893, 6.617], [5.222, 5.615, 12.21], [3.456, 1.821, 10.326], [0.294, 7.737, 11.118], [0.985, 2.749, 5.398], [1.237, 5.369, 5.525], [9.684, 2.96, 12.374], [6.233, 7.219, 6.144], [6.572, 4.59, 6.084], [0.334, 4.105, 6.095], [0.799, 6.252, 11.636], [9.509, 6.884, 17.86], [2.486, 7.686, 21.473], [0.723, 2.753, 23.288], [4.235, 6.573, 21.76], [5.98, 5.166, 21.274], [9.572, 3.933, 17.616], [4.233, 0.997, 19.582], [7.739, -0.054, 23.225], [6.148, 0.006, 19.134], [4.231, 2.757, 23.286], [0.729, -0.056, 23.231], [4.228, 1.322, 21.761], [4.321, 2.215, 15.744], [0.735, 6.57, 21.766], [9.341, 5.258, 19.116], [7.726, 2.756, 23.284], [7.652, 3.952, 19.276], [0.749, 5.821, 19.638], [0.677, 1.105, 19.664], [8.947, 0.734, 17.223], [9.477, 3.906, 22.861], [5.234, 8.577, 12.319], [5.94, 5.025, 19.144], [2.473, -0.091, 21.276], [9.559, 0.008, 19.057], [2.737, 1.078, 17.435], [6.093, 1.938, 14.648], [2.476, 3.905, 22.861], [2.373, -0.034, 19.068], [5.978, 2.437, 21.466], [4.554, 8.722, 14.176], [4.227, 5.197, 23.227], [0.724, 1.319, 21.759], [4.241, 8.005, 23.288], [7.592, 7.748, 17.757], [3.396, 9.061, 15.917], [5.98, 3.907, 22.855], [7.734, 8.006, 23.286], [5.985, 7.689, 21.464], [4.274, 7.846, 17.282], [2.662, 4.136, 17.436], [9.478, 5.166, 21.28], [2.679, 5.224, 19.248], [4.221, 3.81, 19.42], [9.488, 9.158, 22.857], [9.488, 7.687, 21.472], [4.234, 6.389, 19.62], [0.39, 3.144, 14.642], [0.611, 9.352, 18.285], [0.739, 8.002, 23.293], [7.818, 3.072, 15.664], [4.252, 2.505, 17.784], [9.483, 4.281, 15.632], [7.73, 1.322, 21.755], [5.987, 9.155, 22.856], [7.649, 6.456, 19.561], [5.889, 9.03, 17.802], [5.982, -0.087, 21.274], [7.726, 5.198, 23.233], [7.734, 6.572, 21.76], [4.231, -0.054, 23.229], [2.476, 2.434, 21.476], [9.483, -0.088, 21.27], [2.471, 5.161, 21.278], [0.884, 5.552, 16.0], [8.012, 9.176, 19.091], [5.919, 6.49, 17.663], [8.017, 5.947, 15.854], [0.729, 5.194, 23.238], [2.486, 9.155, 22.861], [7.822, 1.183, 19.606], [9.477, 2.44, 21.468], [5.808, 3.979, 17.343], [0.13, 1.438, 13.63], [8.81, 7.168, 14.474], [3.124, 0.576, 15.463], [4.712, 0.203, 14.215], [5.643, 7.615, 15.373], [0.593, 7.708, 17.037], [0.406, 8.073, 14.997], [5.944, 5.506, 15.796], [5.426, 4.189, 14.349], [3.776, 5.932, 15.793], [0.559, 4.428, 12.927], [7.709, 2.639, 17.73], [2.671, 8.058, 13.352], [2.924, 6.53, 11.672], [6.003, 1.457, 17.801], [3.436, 8.903, 18.732], [6.998, 0.411, 15.482], [7.217, 2.145, 13.018], [8.475, 8.79, 16.152]]}, "run_times": ["melt and quench of 2 cells with the learned potential PET-MAD, 64 runs (164 atoms): 3,988 to 5,623 s each on 4 vCPUs (AMD EPYC).", "r²SCAN relaxation, 127 runs (164 atoms): 100 to 1,087 s each on 16 vCPUs (AMD EPYC, Intel Xeon).", "HSE06 single point, 4 runs (164 atoms): 388 to 533 s each on 16 vCPUs (AMD EPYC)."]}